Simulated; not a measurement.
{"material": "amorphous SiO₂/largely crystalline HfO₂ with an oxide layer of Ga, at 3.6×10¹⁴ cations/cm²", "family": "thinner and thicker dipole layers between amorphous silica and largely crystalline hafnia", "design": {"dopant": "Ga", "codopant": null, "share": 50, "cations": 4}, "added_cations_1e14_per_cm2": {"Ga": 3.63}, "method": "Learned potentials made this structure. NEP89 quenched the two films, and PET-MAD relaxed them, and then, with every mass set to 25 u, melted the middle of the stack at 5000 K, held it at 3200 K for 4.5 ps, cooled it to 1400 K in 9 ps and then to 100 K, and relaxed it. r²SCAN at 500 eV (PAW, Γ point, dipole correction) then relaxed it for up to 12 steps, towards 0.12 eV/Å. Atoms tagged 0 stayed where the potentials put them, and those tagged 2 moved as one body. The undoped stacks' and crystalline oxides' values were calculated beforehand in the DFT code, with the same PAW files. A threshold shift is the vacuum step of a blank, which is the same stack with a layer of HfO₂, less this stack's. The blank's layer has as many cations as this one. What HSE06 adds to the blank is taken from a blank with eight. No cell was tested for whether bonds still join the silica to the hafnia.", "check_against_measurements": "At this dose the method failed its check. With La, Al and Y, mean shifts from the blank were 0.165 V off, where predicting no shift gives 0.166, though the three came out in the measured order. From the stack with no layer, which wasn't the check's zero, they were 0.05 V off. The measured values were interpolated or scaled from other doses, and the other elements and quantities are unchecked at this one. No measured shift was compared for Ga.", "limits": "There is no silicon channel, gate metal or fixed charge, and the layer was put at the interface by hand. The potentials have no explicit long-range electrostatics. PET-MAD's energies favour large dipoles more than r²SCAN's do, so it probably exaggerates differences between layers. The slab's free faces can set its gap. The melt's height is fixed by an assumed volume for each oxide, which the added thickness mostly repeats.", "note": "This is one small glass. Its step scatters from glass to glass by 0.6 to 1.2 V, depending on the layer, so only the mean of many is a prediction. A state's shares are as the DFT code divides it among the atoms, and another division would give other shares.", "zero_of_the_shifts": "The blank only adds HfO₂ to HfO₂, which should shift nothing, yet its vacuum step lies 0.21 ± 0.05 V from that of the stack with no layer, for an unknown cause. So the zero of these shifts is unsure by about that much, and those from the blank were mostly more negative than the measured ones.", "threshold_shift_of_all_cells_V": {"mean": 0.1, "standard_error": 0.074, "cells": 126, "mean_from_the_stack_with_no_layer": 0.311}, "r2SCAN": {"vacuum_step_hafnia_less_silica_eV": -1.854, "slab_gap_eV": 3.987, "highest_filled_state_shares": {"Si": 0.02, "O": 0.96, "Hf": 0.02, "Ga": 0.01}, "lowest_empty_state_shares": {"Si": 0.01, "O": 0.49, "Hf": 0.14, "Ga": 0.37}, "threshold_shift_V": 0.41, "largest_force_left_eV_per_angstrom": 0.091, "dopants": {"Ga": {"effective_coordination_number": 3.87, "oxygen_bond_angstrom": 1.849, "share_of_its_oxygens_on_Si": 0.0, "share_of_its_oxygens_on_Hf": 1.0}}, "Si_O_Si_bridges": 42, "oxygens_on_one_Si": 12, "O_O_bonds": 0}, "structure_from_the_learned_potentials": {"cell_angstrom": [10.5, 10.5, 28.0], "elements": "Si O O O O O O Si O Si O O Si O Si Si O O O O O O O Si O Si Si Si O Si O O Si O Si O O O Si Si O O O O O O Si Si O O O O O O Si Si O O O O O Si Si O O O O Si O Si O Si Hf O O Hf O O Hf Hf Hf O O Hf O O Hf O O O O O O Hf Hf O O Hf O O O O O O O O Hf O O Hf O O Hf Hf O O Hf O O O O O O Hf O Hf O O O Hf O O O Hf Hf Hf Hf O O O O O Hf Hf Ga O Ga O O Ga O Ga O O", "tags": "1110101010101110100110010101011000111110100101100001110011010011010000012111122211122211212122121112111211122212212212112221211112122121212122221111111111", "positions_angstrom": [[8.191, 3.56, 11.791], [2.926, 10.412, 11.447], [0.376, 9.385, 11.785], [4.388, 4.452, 6.382], [2.594, 5.469, 13.489], [7.135, 4.186, 6.315], [1.696, 2.044, 12.122], [8.097, 5.47, 6.69], [8.416, 10.044, 11.146], [2.338, 1.19, 6.126], [6.419, 1.038, 10.152], [5.652, 2.505, 7.759], [5.764, 7.475, 9.93], [7.103, 6.547, 10.161], [4.169, 0.633, 16.3], [0.326, 8.301, 8.751], [9.622, 5.411, 16.785], [5.387, 7.601, 8.359], [7.51, 8.94, 7.293], [6.325, 10.189, 12.649], [5.257, 4.891, 12.809], [2.685, 3.723, 8.094], [7.8, 0.941, 7.883], [0.595, 2.957, 11.282], [9.202, 10.196, 5.737], [6.8, 10.23, 11.109], [0.176, 9.542, 6.069], [1.097, 4.93, 13.292], [9.549, 5.746, 5.989], [3.152, 1.519, 11.539], [5.666, 3.458, 14.686], [5.148, 8.707, 6.097], [6.307, 1.23, 8.531], [0.181, 9.492, 7.683], [1.912, 9.111, 11.267], [5.198, 7.253, 14.089], [9.611, 8.154, 9.809], [4.574, 6.837, 10.774], [7.348, 5.158, 9.388], [5.132, 10.328, 6.354], [7.69, 2.391, 17.05], [1.743, 5.409, 6.154], [5.978, 4.854, 8.596], [0.893, 4.497, 11.707], [0.517, 6.892, 7.961], [3.376, 1.998, 9.986], [5.48, 3.261, 13.075], [0.481, 6.482, 6.387], [0.49, 7.967, 5.601], [2.345, 2.781, 5.668], [3.814, 0.568, 5.808], [6.125, 8.959, 10.402], [1.66, 8.659, 9.696], [9.549, 2.652, 11.714], [2.765, 4.144, 6.524], [6.256, 7.944, 7.029], [7.747, 3.898, 10.284], [8.462, 4.978, 12.524], [8.501, 5.274, 8.265], [4.315, 2.23, 12.475], [6.557, 0.323, 5.691], [7.849, 10.387, 6.622], [9.438, 8.807, 11.298], [7.112, 7.381, 18.78], [1.267, 0.123, 5.496], [0.897, 2.636, 9.714], [5.297, 0.058, 7.979], [2.272, 2.344, 8.839], [1.971, 1.234, 7.71], [5.749, 4.013, 7.205], [7.004, 6.656, 6.41], [8.946, 6.339, 13.271], [9.942, 2.212, 22.068], [1.664, 8.749, 16.655], [7.2, 4.075, 18.859], [0.496, 5.687, 18.326], [9.449, 10.159, 17.733], [3.544, 3.961, 22.495], [2.102, 7.46, 20.973], [4.692, 5.709, 22.061], [3.948, 6.648, 12.624], [8.108, 0.148, 15.026], [4.658, 5.432, 16.412], [9.94, 5.711, 22.077], [5.942, 5.71, 20.476], [5.984, 0.459, 22.442], [0.813, 2.306, 18.279], [9.971, 3.794, 18.605], [8.792, 7.462, 22.504], [6.734, 0.439, 18.747], [8.796, 0.468, 22.503], [1.573, 0.466, 18.801], [8.793, 3.96, 22.498], [4.691, 9.207, 22.067], [0.504, 9.203, 18.407], [0.692, 9.205, 20.492], [4.563, 7.436, 18.141], [6.624, 9.574, 14.518], [4.725, 4.036, 18.65], [0.735, 3.963, 22.441], [4.282, 9.99, 17.467], [2.834, 0.776, 15.446], [6.941, 2.8, 12.486], [3.22, 9.208, 20.679], [9.863, 7.436, 18.241], [7.116, 5.507, 16.732], [8.493, 7.196, 16.687], [8.471, 2.213, 20.679], [0.736, 0.461, 22.442], [7.357, 7.462, 20.97], [2.554, 8.013, 12.244], [3.544, 7.459, 22.494], [9.943, 9.211, 22.079], [3.345, 4.102, 17.212], [8.47, 9.214, 20.692], [3.216, 5.71, 20.678], [6.082, 2.338, 18.365], [0.698, 2.21, 20.486], [7.872, 6.442, 14.52], [5.335, 0.25, 15.261], [0.69, 5.714, 20.49], [3.222, 2.208, 20.685], [5.985, 3.966, 22.442], [5.818, 5.758, 18.3], [3.544, 0.458, 22.498], [5.921, 9.087, 18.23], [1.969, 2.818, 16.663], [1.993, 3.968, 18.856], [2.115, 5.796, 17.028], [7.358, 0.463, 20.975], [1.81, 7.496, 18.918], [8.469, 5.713, 20.689], [5.984, 7.456, 22.438], [5.973, 5.496, 14.846], [7.355, 3.963, 20.97], [1.189, 1.842, 14.991], [4.691, 2.21, 22.074], [9.65, 8.098, 15.423], [5.945, 2.216, 20.491], [0.825, 3.61, 14.185], [0.734, 7.462, 22.451], [5.945, 9.206, 20.485], [2.106, 3.959, 20.969], [2.107, 0.459, 20.971], [0.55, 9.125, 15.202], [0.473, 0.127, 14.344], [8.71, 0.864, 16.54], [6.852, 8.565, 16.472], [8.855, 7.7, 12.366], [2.884, 7.48, 17.391], [0.006, 6.096, 13.65], [8.513, 4.048, 17.435], [4.53, 2.075, 17.073], [10.285, 1.854, 16.502]]}, "structure_after_r2SCAN": {"cell_angstrom": [10.5, 10.5, 28.0], "elements": "Si O O O O O O Si O Si O O Si O Si Si O O O O O O O Si O Si Si Si O Si O O Si O Si O O O Si Si O O O O O O Si Si O O O O O O Si Si O O O O O Si Si O O O O Si O Si O Si Hf O O Hf O O Hf Hf Hf O O Hf O O Hf O O O O O O Hf Hf O O Hf O O O O O O O O Hf O O Hf O O Hf Hf O O Hf O O O O O O Hf O Hf O O O Hf O O O Hf Hf Hf Hf O O O O O Hf Hf Ga O Ga O O Ga O Ga O O", "tags": "1110101010101110100110010101011000111110100101100001110011010011010000012111122211122211212122121112111211122212212212112221211112122121212122221111111111", "positions_angstrom": [[8.153, 3.542, 11.745], [2.814, 10.432, 11.467], [0.298, 9.355, 11.78], [4.388, 4.452, 6.382], [2.462, 5.473, 13.436], [7.135, 4.186, 6.315], [1.641, 2.104, 12.142], [8.097, 5.47, 6.69], [8.384, 10.114, 11.153], [2.338, 1.19, 6.126], [6.39, 1.078, 10.141], [5.652, 2.505, 7.759], [5.77, 7.476, 9.915], [7.071, 6.506, 10.185], [3.885, 0.627, 16.047], [0.326, 8.301, 8.751], [9.332, 5.426, 16.575], [5.387, 7.601, 8.359], [7.51, 8.94, 7.293], [6.14, 10.213, 12.519], [5.121, 4.864, 12.704], [2.685, 3.723, 8.094], [7.8, 0.941, 7.883], [0.545, 2.988, 11.24], [9.202, 10.196, 5.737], [6.768, 10.256, 11.051], [0.176, 9.542, 6.069], [0.95, 4.994, 13.196], [9.549, 5.746, 5.989], [3.087, 1.525, 11.549], [5.608, 3.478, 14.608], [5.148, 8.707, 6.097], [6.307, 1.23, 8.531], [0.181, 9.492, 7.683], [1.834, 9.122, 11.269], [5.071, 7.309, 13.943], [9.574, 8.188, 9.774], [4.53, 6.912, 10.735], [7.347, 5.143, 9.38], [5.132, 10.328, 6.354], [7.411, 2.383, 16.845], [1.743, 5.409, 6.154], [5.978, 4.854, 8.596], [0.813, 4.549, 11.603], [0.517, 6.892, 7.961], [3.347, 1.999, 10.006], [5.419, 3.25, 13.008], [0.481, 6.482, 6.387], [0.49, 7.967, 5.601], [2.345, 2.781, 5.668], [3.814, 0.568, 5.808], [6.207, 8.956, 10.314], [1.637, 8.659, 9.704], [9.516, 2.642, 11.69], [2.765, 4.144, 6.524], [6.256, 7.944, 7.029], [7.734, 3.849, 10.229], [8.416, 4.98, 12.431], [8.501, 5.274, 8.265], [4.262, 2.202, 12.471], [6.557, 0.323, 5.691], [7.849, 10.387, 6.622], [9.354, 8.833, 11.255], [6.78, 7.392, 18.574], [1.267, 0.123, 5.496], [0.882, 2.62, 9.697], [5.297, 0.058, 7.979], [2.272, 2.344, 8.839], [1.971, 1.234, 7.71], [5.749, 4.013, 7.205], [7.004, 6.656, 6.41], [8.815, 6.369, 13.172], [9.586, 2.216, 21.828], [1.368, 8.764, 16.411], [6.879, 4.073, 18.627], [0.202, 5.685, 18.088], [9.148, 10.178, 17.522], [3.188, 3.964, 22.254], [1.745, 7.463, 20.732], [4.336, 5.713, 21.82], [3.828, 6.637, 12.532], [7.831, 0.084, 14.836], [4.391, 5.44, 16.199], [9.584, 5.715, 21.836], [5.586, 5.714, 20.235], [5.628, 0.462, 22.202], [0.5, 2.306, 18.023], [9.662, 3.792, 18.37], [8.436, 7.466, 22.263], [6.395, 0.44, 18.511], [8.439, 0.472, 22.262], [1.259, 0.474, 18.57], [8.437, 3.964, 22.258], [4.334, 9.21, 21.826], [0.203, 9.219, 18.164], [0.335, 9.208, 20.251], [4.237, 7.438, 17.933], [6.34, 9.512, 14.348], [4.404, 4.037, 18.419], [0.379, 3.966, 22.2], [3.954, 9.973, 17.209], [2.578, 0.783, 15.149], [6.891, 2.808, 12.441], [2.863, 9.212, 20.438], [9.564, 7.441, 18.061], [6.853, 5.526, 16.572], [8.222, 7.228, 16.522], [8.115, 2.216, 20.438], [0.379, 0.465, 22.201], [7.001, 7.465, 20.729], [2.465, 8.031, 12.255], [3.187, 7.463, 22.253], [9.586, 9.214, 21.838], [3.042, 4.105, 16.977], [8.114, 9.217, 20.451], [2.86, 5.713, 20.437], [5.776, 2.335, 18.115], [0.342, 2.214, 20.245], [7.698, 6.421, 14.383], [5.08, 0.243, 15.05], [0.334, 5.718, 20.249], [2.866, 2.212, 20.444], [5.628, 3.97, 22.201], [5.492, 5.764, 18.086], [3.188, 0.461, 22.257], [5.587, 9.093, 18.002], [1.703, 2.781, 16.437], [1.674, 3.979, 18.606], [1.829, 5.812, 16.795], [7.002, 0.466, 20.734], [1.501, 7.504, 18.677], [8.113, 5.716, 20.448], [5.627, 7.46, 22.197], [5.8, 5.51, 14.718], [6.999, 3.966, 20.729], [0.937, 1.86, 14.732], [4.334, 2.213, 21.833], [9.369, 8.137, 15.265], [5.588, 2.22, 20.25], [0.57, 3.692, 14.06], [0.378, 7.465, 22.21], [5.589, 9.209, 20.244], [1.75, 3.963, 20.728], [1.751, 0.462, 20.73], [0.264, 9.145, 14.952], [0.154, 0.169, 14.136], [8.434, 0.876, 16.302], [6.546, 8.536, 16.282], [8.697, 7.737, 12.286], [2.578, 7.506, 17.151], [-0.106, 6.2, 13.53], [8.21, 4.052, 17.213], [4.239, 2.064, 16.827], [10.01, 1.857, 16.251]]}, "run_times": ["melt and quench of 2 cells with the learned potential PET-MAD, 64 runs (154 atoms): 1,950 to 4,652 s each on 4 vCPUs (AMD EPYC, Intel Xeon).", "r²SCAN relaxation, 128 runs (154 atoms): 86 to 663 s each on 16 vCPUs (AMD EPYC, Intel Xeon).", "HSE06 single point, 4 runs (154 atoms): 330 to 685 s each on 16 vCPUs (AMD EPYC, Intel Xeon)."]}